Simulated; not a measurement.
{"material": "amorphous SiO₂/largely crystalline HfO₂ with an oxide layer of 50% Mg and 50% Y", "family": "dipole layers between amorphous silica and largely crystalline hafnia", "design": {"dopant": "Mg", "codopant": "Y", "share": 50}, "added_cations_1e14_per_cm2": {"Mg": 3.63, "Y": 3.63}, "method": "Learned potentials made this structure. NEP89 quenched the two films, and PET-MAD relaxed them, and then, with every mass set to 25 u, melted the middle of the stack at 5000 K, held it at 3200 K for 4.5 ps, cooled it to 1400 K in 9 ps and then to 100 K, and relaxed it. r²SCAN at 500 eV (PAW, Γ point, dipole correction) then relaxed it for up to 12 steps, towards 0.12 eV/Å. Atoms tagged 0 stayed where the potentials put them, and those tagged 2 moved as one body. The undoped stacks' and crystalline oxides' values were calculated beforehand in the DFT code, with the same PAW files. A threshold shift is the vacuum step of a blank, which is the same stack with a layer of HfO₂, less this stack's.", "check_against_measurements": "This method missed its check: for six elements, differences between mean shifts were 0.32 V off, where 0.25 was allowed and predicting no change gives 0.44. That supports a large change's direction, and not its size. The other quantities are unchecked. Measured with Y alone, in other stacks: −0.14 V for 0.1 nm of its oxide, and −0.22 V for 0.7 nm (Zheng et al., IEEE Transactions on Electron Devices, 2022).", "limits": "There is no silicon channel, gate metal or fixed charge, and the layer was put at the interface by hand. The potentials have no explicit long-range electrostatics. PET-MAD's energies favour large dipoles more than r²SCAN's do, so it probably exaggerates differences between layers. The slab's free faces can set its gap. The melt's height is fixed by an assumed volume for each oxide, which the added thickness mostly repeats.", "note": "This is one small glass. Its step scatters from glass to glass by 0.6 to 1.2 V, depending on the layer, so only the mean of many is a prediction. A state's shares are as the DFT code divides it among the atoms, and another division would give other shares.", "zero_of_the_shifts": "The blank only adds HfO₂ to HfO₂, which should shift nothing, yet its vacuum step lies 0.26 ± 0.05 V from that of the stack with no layer, for an unknown cause. So the zero of these shifts is unsure by about that much, and those from the blank were mostly more negative than the measured ones.", "threshold_shift_of_all_cells_V": {"mean": -0.422, "standard_error": 0.072, "cells": 128, "mean_from_the_stack_with_no_layer": -0.158}, "r2SCAN": {"vacuum_step_hafnia_less_silica_eV": 0.959, "slab_gap_eV": 3.887, "highest_filled_state_shares": {"Si": 0.0, "O": 0.95, "Hf": 0.05, "Mg": 0.0, "Y": 0.0}, "lowest_empty_state_shares": {"Si": 0.07, "O": 0.56, "Hf": 0.21, "Mg": 0.02, "Y": 0.13}, "threshold_shift_V": -1.356, "largest_force_left_eV_per_angstrom": 0.071, "dopants": {"Mg": {"effective_coordination_number": 4.34, "oxygen_bond_angstrom": 2.023, "share_of_its_oxygens_on_Si": 0.59, "share_of_its_oxygens_on_Hf": 0.59}, "Y": {"effective_coordination_number": 5.2, "oxygen_bond_angstrom": 2.245, "share_of_its_oxygens_on_Si": 0.5, "share_of_its_oxygens_on_Hf": 0.7}}, "Si_O_Si_bridges": 41, "oxygens_on_one_Si": 14, "O_O_bonds": 0}, "structure_from_the_learned_potentials": {"cell_angstrom": [10.5, 10.5, 30.0], "elements": "Si O O Si Si Si Si O O Si Si O Si O O O O O O Si O O Si O O O O Si O Si O Si O O O O O O Si O O O Si O Si O Si Si O Si O Si Si O O Si O O O O O O O Si O Si O O O O O O O O O O Hf O O O O O O Hf Hf O Hf Hf Hf Hf O Hf O O Hf Hf Hf O O O O O O Hf Hf O O O O O O O Hf O O Hf O O O O O Hf O Hf O O O O O O O Hf O Hf O Hf Hf O O O Hf O Hf Hf O O O O Mg Y Y O Y O Y O O Mg Mg O Mg O", "tags": "111001111100101010001101100110101000101010111000011100101001101101110101111211211211111112111211211121221121112122111221211122121221121121112211111111111111111111", "positions_angstrom": [[0.434, 1.759, 13.193], [5.15, 5.111, 10.463], [6.85, 7.0, 9.795], [3.596, 3.694, 6.83], [5.059, 10.08, 8.65], [7.732, 4.509, 12.335], [4.87, 7.92, 16.595], [10.148, 0.537, 12.559], [0.791, 4.756, 14.471], [1.789, 8.706, 13.076], [6.963, 6.134, 8.417], [6.933, 4.547, 8.708], [9.998, 9.851, 11.49], [4.485, 0.013, 5.439], [4.896, 7.483, 11.554], [4.47, 0.942, 7.954], [3.391, 3.722, 13.746], [0.477, 1.61, 8.097], [4.698, 9.013, 7.502], [1.615, 8.083, 7.289], [4.116, 7.555, 18.088], [10.456, 5.946, 9.526], [4.222, 6.594, 6.783], [0.924, 4.991, 11.766], [8.116, 3.906, 10.902], [10.227, 4.294, 7.439], [6.672, 10.283, 8.816], [4.625, 9.068, 11.545], [4.377, 1.487, 12.833], [5.058, 1.201, 6.436], [1.696, 7.29, 13.735], [3.952, 9.093, 6.038], [9.982, 10.364, 9.959], [4.401, 7.62, 5.502], [2.312, 8.982, 6.079], [0.42, 6.954, 7.216], [3.322, 9.226, 12.498], [8.428, 6.353, 7.715], [3.82, 4.38, 9.89], [5.656, 6.439, 7.525], [0.703, 8.814, 11.822], [4.059, 3.789, 8.377], [3.314, 2.645, 12.492], [3.481, 3.29, 11.035], [7.204, 3.242, 9.656], [4.502, 2.638, 5.986], [7.608, 0.792, 7.917], [0.862, 3.185, 7.914], [8.03, 2.126, 8.789], [7.366, 9.942, 12.994], [7.532, 1.007, 13.191], [1.206, 5.15, 10.194], [9.959, 5.845, 7.955], [2.048, 3.235, 6.814], [8.542, 9.18, 12.035], [10.395, 0.1, 8.35], [9.092, 5.258, 12.962], [1.39, 3.783, 9.34], [3.802, 5.15, 6.181], [4.402, 9.675, 10.072], [1.864, 1.917, 12.476], [8.996, 0.065, 7.488], [4.357, 6.532, 15.858], [5.9, 6.408, 10.962], [0.916, 9.347, 8.089], [0.084, 4.536, 13.048], [6.029, 2.48, 10.378], [5.93, 9.772, 12.212], [6.688, 1.162, 6.601], [2.746, 5.637, 10.035], [2.917, 7.122, 7.697], [0.644, 1.796, 17.687], [5.844, 4.169, 20.204], [0.755, 0.638, 20.142], [6.028, 5.593, 18.214], [6.772, 0.288, 24.561], [3.114, 5.718, 17.484], [1.427, 6.9, 17.224], [8.702, 6.065, 22.921], [6.606, 3.645, 16.558], [0.617, 1.964, 14.785], [9.966, 4.024, 22.179], [10.253, 9.399, 17.658], [5.642, 3.353, 18.427], [7.591, 5.827, 17.008], [9.239, 7.524, 20.727], [0.022, 3.832, 18.36], [5.288, 6.446, 20.03], [0.152, 2.393, 21.297], [5.3, 5.865, 23.43], [8.792, 10.115, 20.204], [5.631, 2.417, 21.492], [0.048, 5.559, 19.505], [3.613, 9.456, 23.389], [4.486, 0.432, 16.945], [10.361, 5.993, 21.609], [7.639, 7.643, 22.214], [1.549, 4.289, 17.081], [6.859, 3.57, 13.323], [9.138, 0.332, 15.771], [6.684, 4.866, 24.404], [7.803, 10.466, 17.951], [0.404, 7.566, 22.684], [5.532, 9.907, 23.37], [9.624, 0.629, 18.723], [6.501, 8.21, 20.397], [7.446, 2.731, 22.471], [6.298, 6.098, 21.718], [9.084, 4.529, 17.205], [3.768, 7.488, 21.018], [2.024, 2.528, 22.305], [9.411, 2.541, 19.561], [2.776, 0.6, 22.133], [6.098, 7.935, 23.541], [1.489, 3.256, 19.861], [6.716, 10.164, 19.721], [3.544, 5.173, 19.377], [6.418, 0.32, 21.753], [4.658, 4.152, 22.407], [3.824, 2.39, 20.495], [3.546, 6.596, 23.932], [2.958, 4.114, 21.241], [9.592, 7.731, 15.322], [8.356, 9.075, 16.498], [8.581, 9.322, 22.832], [9.925, 0.856, 22.276], [3.855, 4.154, 16.354], [8.937, 2.452, 24.51], [3.306, 10.475, 20.376], [1.873, 5.691, 21.898], [4.493, 1.342, 22.957], [2.225, 3.239, 15.459], [5.202, 9.909, 18.468], [8.214, 0.981, 23.391], [2.565, 10.353, 17.816], [10.262, 9.316, 21.514], [8.338, 4.108, 23.605], [5.93, 1.007, 15.733], [1.133, 8.37, 19.986], [6.375, 1.788, 19.544], [2.496, 7.724, 22.688], [1.491, 9.655, 22.437], [2.478, 1.417, 19.135], [0.027, 7.469, 18.645], [6.493, 7.98, 16.695], [6.866, 5.943, 12.209], [4.056, 2.157, 17.984], [8.665, 7.355, 17.807], [3.621, 0.089, 14.109], [8.328, 7.234, 13.742], [7.702, 1.92, 15.29], [7.182, 5.92, 15.046], [5.345, 4.679, 14.896], [3.02, 1.374, 15.568], [0.99, 0.124, 16.131], [1.677, 9.905, 14.161], [7.372, 9.082, 14.355], [3.11, 8.821, 19.382], [0.793, 6.669, 15.31], [4.24, 9.202, 15.787], [6.142, 1.914, 12.171], [10.015, 3.038, 12.809]]}, "structure_after_r2SCAN": {"cell_angstrom": [10.5, 10.5, 30.0], "elements": "Si O O Si Si Si Si O O Si Si O Si O O O O O O Si O O Si O O O O Si O Si O Si O O O O O O Si O O O Si O Si O Si Si O Si O Si Si O O Si O O O O O O O Si O Si O O O O O O O O O O Hf O O O O O O Hf Hf O Hf Hf Hf Hf O Hf O O Hf Hf Hf O O O O O O Hf Hf O O O O O O O Hf O O Hf O O O O O Hf O Hf O O O O O O O Hf O Hf O Hf Hf O O O Hf O Hf Hf O O O O Mg Y Y O Y O Y O O Mg Mg O Mg O", "tags": "111001111100101010001101100110101000101010111000011100101001101101110101111211211211111112111211211121221121112122111221211122121221121121112211111111111111111111", "positions_angstrom": [[0.428, 1.881, 13.12], [5.149, 5.207, 10.413], [6.864, 7.056, 9.751], [3.596, 3.694, 6.83], [5.059, 10.08, 8.65], [7.78, 4.596, 12.297], [4.847, 8.136, 16.466], [10.143, 0.656, 12.491], [0.796, 4.868, 14.424], [1.789, 8.795, 13.04], [6.963, 6.134, 8.417], [6.933, 4.547, 8.708], [10.0, 9.937, 11.473], [4.485, 0.013, 5.439], [4.945, 7.572, 11.542], [4.47, 0.942, 7.954], [3.374, 3.815, 13.698], [0.477, 1.61, 8.097], [4.698, 9.013, 7.502], [1.615, 8.083, 7.289], [4.084, 7.789, 17.95], [10.457, 5.953, 9.515], [4.222, 6.594, 6.783], [0.989, 5.082, 11.742], [8.15, 3.955, 10.871], [10.227, 4.294, 7.439], [6.672, 10.283, 8.816], [4.634, 9.148, 11.536], [4.351, 1.562, 12.79], [5.058, 1.201, 6.436], [1.709, 7.375, 13.692], [3.952, 9.093, 6.038], [9.978, 10.407, 9.934], [4.401, 7.62, 5.502], [2.312, 8.982, 6.079], [0.42, 6.954, 7.216], [3.322, 9.296, 12.463], [8.428, 6.353, 7.715], [3.839, 4.434, 9.866], [5.656, 6.439, 7.525], [0.702, 8.9, 11.784], [4.059, 3.789, 8.377], [3.293, 2.725, 12.468], [3.508, 3.375, 11.02], [7.224, 3.258, 9.662], [4.502, 2.638, 5.986], [7.608, 0.792, 7.917], [0.862, 3.185, 7.914], [8.03, 2.126, 8.789], [7.367, 10.09, 12.938], [7.55, 1.148, 13.119], [1.225, 5.171, 10.164], [9.959, 5.845, 7.955], [2.048, 3.235, 6.814], [8.529, 9.303, 11.98], [10.395, 0.1, 8.35], [9.123, 5.392, 12.896], [1.39, 3.783, 9.34], [3.802, 5.15, 6.181], [4.37, 9.7, 10.049], [1.844, 2.017, 12.374], [8.996, 0.065, 7.488], [4.342, 6.747, 15.731], [5.917, 6.484, 10.928], [0.916, 9.347, 8.089], [0.103, 4.65, 13.001], [6.03, 2.534, 10.381], [5.929, 9.89, 12.161], [6.688, 1.162, 6.601], [2.749, 5.675, 9.954], [2.917, 7.122, 7.697], [0.654, 2.032, 17.531], [5.813, 4.412, 20.073], [0.699, 0.891, 19.998], [5.989, 5.834, 18.075], [6.7, 0.532, 24.409], [3.092, 5.956, 17.356], [1.39, 7.128, 17.138], [8.63, 6.308, 22.768], [6.6, 3.875, 16.474], [0.621, 2.115, 14.696], [9.894, 4.268, 22.027], [10.21, 9.615, 17.545], [5.546, 3.627, 18.307], [7.567, 6.045, 16.89], [9.185, 7.771, 20.578], [-0.014, 4.086, 18.231], [5.25, 6.711, 19.891], [0.087, 2.64, 21.161], [5.227, 6.108, 23.278], [8.737, 10.371, 20.046], [5.562, 2.668, 21.349], [-0.025, 5.787, 19.366], [3.54, 9.699, 23.236], [4.467, 0.656, 16.825], [10.287, 6.234, 21.473], [7.566, 7.886, 22.062], [1.548, 4.524, 16.989], [6.892, 3.69, 13.3], [9.139, 0.522, 15.641], [6.612, 5.109, 24.252], [7.766, 10.728, 17.79], [0.332, 7.809, 22.532], [5.46, 10.15, 23.218], [9.597, 0.873, 18.578], [6.463, 8.458, 20.242], [7.374, 2.974, 22.319], [6.234, 6.346, 21.576], [9.108, 4.786, 17.006], [3.719, 7.716, 20.86], [1.952, 2.771, 22.153], [9.364, 2.782, 19.381], [2.704, 0.843, 21.981], [6.025, 8.178, 23.388], [1.427, 3.505, 19.721], [6.672, 10.424, 19.578], [3.525, 5.386, 19.222], [6.345, 0.564, 21.601], [4.586, 4.395, 22.255], [3.754, 2.641, 20.34], [3.473, 6.839, 23.78], [2.88, 4.36, 21.105], [9.571, 7.881, 15.217], [8.323, 9.282, 16.389], [8.508, 9.565, 22.68], [9.852, 1.1, 22.124], [3.856, 4.356, 16.279], [8.864, 2.695, 24.358], [3.255, 10.712, 20.235], [1.8, 5.934, 21.746], [4.42, 1.585, 22.805], [2.211, 3.388, 15.431], [5.174, 10.115, 18.322], [8.142, 1.224, 23.239], [2.54, 10.553, 17.697], [10.19, 9.563, 21.388], [8.266, 4.351, 23.453], [5.892, 1.232, 15.58], [1.087, 8.608, 19.859], [6.282, 2.028, 19.382], [2.423, 7.967, 22.536], [1.418, 9.898, 22.284], [2.422, 1.654, 18.987], [-0.028, 7.706, 18.538], [6.463, 8.208, 16.574], [6.894, 6.005, 12.143], [3.99, 2.362, 17.834], [8.611, 7.575, 17.702], [3.604, 0.184, 14.062], [8.315, 7.382, 13.657], [7.697, 2.121, 15.237], [7.14, 6.124, 14.934], [5.322, 4.864, 14.82], [2.989, 1.516, 15.458], [0.977, 0.279, 16.034], [1.654, 10.014, 14.083], [7.376, 9.241, 14.295], [3.045, 9.064, 19.227], [0.746, 6.801, 15.259], [4.217, 9.414, 15.652], [6.113, 2.039, 12.195], [10.018, 3.167, 12.726]]}, "run_times": ["melt and quench of 2 cells with the learned potential PET-MAD, 64 runs (162 atoms): 3,751 to 5,517 s each on 4 vCPUs (AMD EPYC).", "r²SCAN relaxation, 128 runs (162 atoms): 134 to 1,151 s each on 16 vCPUs (AMD EPYC, Intel Xeon).", "HSE06 single point, 4 runs (162 atoms): 426 to 586 s each on 16 vCPUs (AMD EPYC)."]}